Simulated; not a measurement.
{"series": "Responses to fields and strains: Fluorite oxides with 4 Y on cation sites and 2 anion vacancies, in a cell of 32 formula units, as a (111) film at +2% strain", "what_changes": "the host", "about": "These values are gathered from the members' own records, and the series may have further members that aren't given here. A pair of members is compared in the methods that have both. The methods disagree on it if two put it in opposite orders, each by more than any stated margin, and it's otherwise too close to tell if one is within that margin. Signs are counted likewise. A percentage is null where the mean size is within the margin. Agreement between methods doesn't show that they're right.", "quantities": [{"quantity": "the polar phase's static permittivity normal to the film", "methods_and_checks": ["DFT, for one domain at 0 K, from structures that the learned potential PET-MAD proposed. Each functional has its own relaxations. Against measurements, the static permittivity of stress-free cells in r²SCAN+rVV10 had errors of −31 to +145% (8 values) in HfO2 and its alloys and −11 to +27% (6 values) in ZrO2 and its alloys."], "members": [{"member": "Hf0.5Zr0.5O2", "note": "In every method the polar cell lies 28 to 30% of the way from the pure phase to the tetragonal phase, so its piezoelectric constants can be far from an undistorted one's. The polar phase's ions don't respond linearly to fields of ±1 MV/cm in r²SCAN+rVV10, so its linear values may hold only for much smaller ones.", "r²SCAN+rVV10": 27.8, "r²SCAN": 30.6, "PBEsol": 30.2}, {"member": "HfO2", "note": "In LDA the polar cell lies 25% of the way from the pure phase to the tetragonal phase, so its piezoelectric constants can be far from an undistorted one's.", "r²SCAN+rVV10": 26.2, "r²SCAN": 26.2, "PBEsol": 28.4, "LDA": 25.4}, {"member": "ZrO2", "note": "In every method the polar cell lies 25 to 28% of the way from the pure phase to the tetragonal phase, so its piezoelectric constants can be far from an undistorted one's. Of two searches for the stress-free polar phase, before any neutral vacancy was added, the less distorted cell was kept, which lay 15% of the way to another phase or variant. The other, at 28%, was 20 meV per formula unit lower in r²SCAN+rVV10. The polar phase's ions don't respond linearly to fields of ±1 MV/cm in r²SCAN+rVV10, so its linear values may hold only for much smaller ones.", "r²SCAN+rVV10": 35.2, "r²SCAN": 32.2, "PBEsol": 31.6}], "agreement": {"margin": 0.3, "all methods": {"on_each_member's_sign": {"agree": 3, "disagree": 0}, "on_each_pair's_order": {"agree": 3, "disagree": 0}}, "r²SCAN against r²SCAN+rVV10": {"on_each_member's_sign": {"agree": 3, "disagree": 0}, "on_each_pair's_order": {"agree": 3, "disagree": 0}, "mean_difference": -0.0667, "mean_absolute_difference_as_percent_of_the_mean_size": 6.5, "mean_absolute_difference_in_changes_between_members_as_percent_of_their_mean_size": 64.4}, "PBEsol against r²SCAN+rVV10": {"on_each_member's_sign": {"agree": 3, "disagree": 0}, "on_each_pair's_order": {"agree": 3, "disagree": 0}, "mean_difference": 0.333, "mean_absolute_difference_as_percent_of_the_mean_size": 9.2, "mean_absolute_difference_in_changes_between_members_as_percent_of_their_mean_size": 66.7}}}, {"quantity": "the polar phase's e33, in C/m²", "methods_and_checks": ["DFT, for one domain at 0 K, from structures that the learned potential PET-MAD proposed. Each functional has its own relaxations. Signs are for an axis along the polarisation, as counted from the fluorite structure. This quantity wasn't checked against measurements in HfO2 or ZrO2."], "members": [{"member": "Hf0.5Zr0.5O2", "note": "In every method the polar cell lies 28 to 30% of the way from the pure phase to the tetragonal phase, so its piezoelectric constants can be far from an undistorted one's. The polar phase's ions don't respond linearly to fields of ±1 MV/cm in r²SCAN+rVV10, so its linear values may hold only for much smaller ones.", "r²SCAN": -0.46, "PBEsol": -0.32}, {"member": "HfO2", "note": "In LDA the polar cell lies 25% of the way from the pure phase to the tetragonal phase, so its piezoelectric constants can be far from an undistorted one's.", "r²SCAN": -1.55, "PBEsol": -0.63, "LDA": -0.49}, {"member": "ZrO2", "note": "In every method the polar cell lies 25 to 28% of the way from the pure phase to the tetragonal phase, so its piezoelectric constants can be far from an undistorted one's. Of two searches for the stress-free polar phase, before any neutral vacancy was added, the less distorted cell was kept, which lay 15% of the way to another phase or variant. The other, at 28%, was 20 meV per formula unit lower in r²SCAN+rVV10. The polar phase's ions don't respond linearly to fields of ±1 MV/cm in r²SCAN+rVV10, so its linear values may hold only for much smaller ones.", "r²SCAN": -0.65, "PBEsol": -0.56}]}, {"quantity": "the polar phase's d33 with its plane clamped, in pm/V", "methods_and_checks": ["DFT, for one domain at 0 K, from structures that the learned potential PET-MAD proposed. Each functional has its own relaxations. Signs are for an axis along the polarisation, as counted from the fluorite structure. This quantity wasn't checked against measurements in HfO2 or ZrO2."], "members": [{"member": "Hf0.5Zr0.5O2", "note": "In every method the polar cell lies 28 to 30% of the way from the pure phase to the tetragonal phase, so its piezoelectric constants can be far from an undistorted one's. The polar phase's ions don't respond linearly to fields of ±1 MV/cm in r²SCAN+rVV10, so its linear values may hold only for much smaller ones.", "r²SCAN": 6.08, "PBEsol": 4.1}, {"member": "HfO2", "note": "In LDA the polar cell lies 25% of the way from the pure phase to the tetragonal phase, so its piezoelectric constants can be far from an undistorted one's.", "r²SCAN": 6.56, "PBEsol": 9.42, "LDA": 3.82}, {"member": "ZrO2", "note": "In every method the polar cell lies 25 to 28% of the way from the pure phase to the tetragonal phase, so its piezoelectric constants can be far from an undistorted one's. Of two searches for the stress-free polar phase, before any neutral vacancy was added, the less distorted cell was kept, which lay 15% of the way to another phase or variant. The other, at 28%, was 20 meV per formula unit lower in r²SCAN+rVV10. The polar phase's ions don't respond linearly to fields of ±1 MV/cm in r²SCAN+rVV10, so its linear values may hold only for much smaller ones.", "r²SCAN": 7.46, "PBEsol": 6.8}]}, {"quantity": "the tetragonal phase's static permittivity normal to the film, with its fourfold axis at about 55° to the film's normal", "methods_and_checks": ["DFT, for one domain at 0 K, from structures that the learned potential PET-MAD proposed. Each functional has its own relaxations. Against measurements, the static permittivity of stress-free cells in r²SCAN+rVV10 had errors of −31 to +145% (8 values) in HfO2 and its alloys and −11 to +27% (6 values) in ZrO2 and its alloys."], "members": [{"member": "Hf0.5Zr0.5O2", "note": "In every method the tetragonal cell has distorted with the cell's own period, and only 29 to 43% of the Hf and Zr that could have eight bonds keep them. That can halve its permittivity.", "r²SCAN+rVV10": 23.4, "r²SCAN": 24.2, "PBEsol": 25.0, "LDA": 23.5}, {"member": "HfO2", "note": "In every method the tetragonal cell has distorted with the cell's own period, and only 33 to 38% of the Hf and Zr that could have eight bonds keep them. That can halve its permittivity.", "r²SCAN+rVV10": 26.0, "r²SCAN": 26.5, "PBEsol": 28.9, "LDA": 27.1}, {"member": "ZrO2", "note": "In every method the tetragonal cell has distorted with the cell's own period, and only 38 to 62% of the Hf and Zr that could have eight bonds keep them. That can halve its permittivity. The tetragonal phase's ions don't respond linearly to fields of ±1 MV/cm in r²SCAN+rVV10, so its linear values may hold only for much smaller ones.", "r²SCAN+rVV10": 26.3, "r²SCAN": 30.0, "PBEsol": 28.6, "LDA": 25.2}], "agreement": {"margin": 0.3, "all methods": {"on_each_member's_sign": {"agree": 3, "disagree": 0}, "on_each_pair's_order": {"agree": 2, "disagree": 1}}, "r²SCAN against r²SCAN+rVV10": {"on_each_member's_sign": {"agree": 3, "disagree": 0}, "on_each_pair's_order": {"agree": 2, "disagree": 0, "too_close_to_tell": 1}, "mean_difference": 1.67, "mean_absolute_difference_as_percent_of_the_mean_size": 6.6, "mean_absolute_difference_in_changes_between_members_as_percent_of_their_mean_size": 110.3}, "PBEsol against r²SCAN+rVV10": {"on_each_member's_sign": {"agree": 3, "disagree": 0}, "on_each_pair's_order": {"agree": 2, "disagree": 0, "too_close_to_tell": 1}, "mean_difference": 2.27, "mean_absolute_difference_as_percent_of_the_mean_size": 9.0, "mean_absolute_difference_in_changes_between_members_as_percent_of_their_mean_size": 44.8}, "LDA against r²SCAN+rVV10": {"on_each_member's_sign": {"agree": 3, "disagree": 0}, "on_each_pair's_order": {"agree": 2, "disagree": 0, "too_close_to_tell": 1}, "mean_difference": 0.0333, "mean_absolute_difference_as_percent_of_the_mean_size": 3.0, "mean_absolute_difference_in_changes_between_members_as_percent_of_their_mean_size": 75.9}}}, {"quantity": "the monoclinic phase's static permittivity normal to the film, with its long axis (when stress-free) at about 55° to the film's normal, its twofold axis at about 55° to the film's normal and the normal within its obtuse angle", "methods_and_checks": ["DFT, for one domain at 0 K, from structures that the learned potential PET-MAD proposed. Each functional has its own relaxations. Against measurements, the static permittivity of stress-free cells in r²SCAN+rVV10 had errors of −31 to +145% (8 values) in HfO2 and its alloys and −11 to +27% (6 values) in ZrO2 and its alloys."], "members": [{"member": "Hf0.5Zr0.5O2", "r²SCAN+rVV10": 19.6, "r²SCAN": 20.0, "PBEsol": 20.4, "LDA": 19.3}, {"member": "HfO2", "r²SCAN+rVV10": 18.5, "r²SCAN": 18.8, "PBEsol": 19.3, "LDA": 18.4}, {"member": "ZrO2", "r²SCAN+rVV10": 20.9, "r²SCAN": 21.3, "PBEsol": 21.6, "LDA": 20.3}], "agreement": {"margin": 0.2, "all methods": {"on_each_member's_sign": {"agree": 3, "disagree": 0}, "on_each_pair's_order": {"agree": 3, "disagree": 0}}, "r²SCAN against r²SCAN+rVV10": {"on_each_member's_sign": {"agree": 3, "disagree": 0}, "on_each_pair's_order": {"agree": 3, "disagree": 0}, "mean_difference": 0.367, "mean_absolute_difference_as_percent_of_the_mean_size": 1.9, "mean_absolute_difference_in_changes_between_members_as_percent_of_their_mean_size": 4.2}, "PBEsol against r²SCAN+rVV10": {"on_each_member's_sign": {"agree": 3, "disagree": 0}, "on_each_pair's_order": {"agree": 3, "disagree": 0}, "mean_difference": 0.767, "mean_absolute_difference_as_percent_of_the_mean_size": 3.9, "mean_absolute_difference_in_changes_between_members_as_percent_of_their_mean_size": 4.2}, "LDA against r²SCAN+rVV10": {"on_each_member's_sign": {"agree": 3, "disagree": 0}, "on_each_pair's_order": {"agree": 3, "disagree": 0}, "mean_difference": -0.333, "mean_absolute_difference_as_percent_of_the_mean_size": 1.7, "mean_absolute_difference_in_changes_between_members_as_percent_of_their_mean_size": 20.8}}}]}